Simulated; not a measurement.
{"formula": "MgAgGa4", "space_group": "P2/m", "property": "orbital make-up of the electronic states", "method": {"name": "r²SCAN, with Löwdin's projections of the states", "program": "our DFT code", "known_error": "In our tests on 61 crystals, our DFT code and VASP agreed within 0.05 eV on a centre and 1 point on a share nine times in ten, but another choice of orbitals often changes a share by 10 to 60% of itself, and typically moves a centre by 0.1 eV, or by 0.3 for an early metal's d and 0.7 for a metal's p."}, "notes": ["Our DFT code projects the states on free atoms' orbitals, made orthogonal by Löwdin's method, and our own script averages over energy, so counts and shares are approximate.", "A shell's centre is the mean energy of the middle 80% of its filled states, over all its element's atoms, and its marks are the means around their 10% and 90% points. Its count includes its share of the bonds, so a formally empty shell has one too.", "Energies are from the Fermi level, and states are counted down to −12 eV, or −17 for Ga 4s and Ga 4p. A shell may have gaps between its marks, so its centre is a mean and needn't be a level. Weight in a distant band can pull a mark far out, and the centre too.", "Densities of states are of both spins, and are converged to about 5%, except beside narrow peaks and in dips. Those at the Fermi level are averaged over about 0.1 eV, so beside a steep edge they take in its tail.", "The rest of the states lies in shells that aren't named, such as most elements' outer s, or in no orbital, as between the atoms. Most metals' empty p shells aren't projected on, so their neighbours' counts and shares take in part of that weight."], "structure": {"cell": {"a": 3.966, "b": 3.101, "c": 8.694, "beta": 90.73}, "sites": [["Mg", "1a", 0, 0, 0], ["Ag", "1h", 0.5, 0.5, 0.5], ["Ga", "2m", 0.0003, 0, 0.6635], ["Ga", "2n", 0.4999, 0.5, 0.8232]], "relaxed_in": "r²SCAN", "starting_structure": "a calculated one from the Alexandria database"}, "values": {"filled_shells": {"Ag 4d": {"electrons_per_atom": 9.7, "centre_eV": -5.39, "lower_mark_eV": -6.5, "upper_mark_eV": -4.1}, "Ga 4s": {"electrons_per_atom": 1.3, "centre_eV": -5.66, "lower_mark_eV": -9.7, "upper_mark_eV": -1.1}, "Ga 4p": {"electrons_per_atom": 2.2, "centre_eV": -3.9, "lower_mark_eV": -8.5, "upper_mark_eV": -0.7}}, "states_at_the_fermi_level_per_eV_per_atom": 0.31, "mean_states_per_eV_per_atom_in_ranges_from_the_fermi_level": {"−1.5 to 0 eV": 0.35, "−0.3 to 0 eV": 0.33, "0 to 0.3 eV": 0.33, "0 to 1.5 eV": 0.33}, "shares_at_the_fermi_level_percent": {"Ga 4p": 61, "Ga 4s": 25, "Ag 4d": 3, "the rest": 11}, "states_at_the_fermi_level_per_eV_per_atom_of_its_element": {"Ag 4d": 0.061, "Ga 4s": 0.12, "Ga 4p": 0.29}}, "ground_state": {"method": "r²SCAN", "program": "our DFT code", "energy_above_hull_meV_per_atom": 108, "magnetic_order": "none"}, "notes_on_the_results": {"notes": ["Within 1.5 eV of the Fermi level the density of states, per eV and atom and averaged over about 0.1 eV, is highest (0.38) at −0.55 eV. Within 1.5 eV of the Fermi level it is lowest (0.31) at the Fermi level."]}, "run_times": {"this_property": ["Our DFT code, r²SCAN single point with density of states (6 atoms, 396 k-points, 2,856-point k-mesh for the density of states): 23 s on 16 vCPUs (AMD EPYC)."]}}